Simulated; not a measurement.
{"formula": "ZnCo2F6", "space_group": "P-31m", "property": "dielectric response", "method": {"name": "r²SCAN+U (U = 2.3 eV on Co) finite displacements for the vibrations and the Born charges, by forces and Berry phases, and HSE06 perturbation theory for the electronic permittivity, at 0 K, in its magnetic order", "program": "dft", "known_error": "In our tests of this method on magnetic insulators in which HSE06 gave a value, most of them with a U, the electronic permittivity was typically 5% from the measured one (12 crystals, whose mean errors reached 10%), and the static one typically 7% (15, many measured at room temperature, whose mean errors reached 21%)."}, "notes": ["Perturbation theory here doesn't take r²SCAN with spin, so the electronic permittivity is HSE06's, on the same structure.", "The indices and the reflectance, at normal incidence, hold well below the gap and above the vibrations, and the polarisability is by Clausius and Mossotti's relation. A single permittivity is a mean over directions, and the single index and the reflectance follow from the mean electronic permittivity. The principal indices are listed lowest first, and the birefringence is their spread.", "Tensors have x along a and y in the plane of a and b, and a Born tensor is that of the atom at its site's listed position, with a row for each direction of the field.", "The listed frequencies are harmonic, at Γ and transverse, with each degenerate set given once. Stability away from Γ wasn't calculated.", "The remaining notes are on the crystal's structure and ground state.", "In our tests on five chlorides and bromides, the gap in r²SCAN with a U was up to 1.5 eV too narrow. We have tested no fluoride, whose gap may be several eV too narrow.", "r²SCAN+U can choose the wrong magnetic order, or give one to a crystal that really has none."], "values": {"static_permittivity": 6.76, "electronic_permittivity": 2.41, "ionic_permittivity": 4.35, "refractive_index": 1.55, "principal_refractive_indices": [1.52, 1.568, 1.568], "birefringence": 0.048, "reflectance_below_the_gap": 0.047, "electronic_polarisability_Å3_per_formula_unit": 7.82, "static_permittivity_tensor": [[5.93, 0, 0], [0, 5.93, 0], [0, 0, 8.44]], "electronic_permittivity_tensor": [[2.46, 0, 0], [0, 2.46, 0], [0, 0, 2.31]], "born_charges_e": [{"site": "Zn", "mean": 2.41, "tensor": [[2.38, 0, 0], [0, 2.38, 0], [0, 0, 2.48]]}, {"site": "Co", "mean": 2.17, "tensor": [[2.28, 0, 0], [0, 2.28, 0], [0, 0, 1.95]]}, {"site": "F", "mean": -1.13, "tensor": [[-1.12, 0, -0.4], [0, -1.19, 0], [-0.44, 0, -1.06]]}], "infrared_active_frequencies_cm-1": [135, 207, 218, 237, 346, 362, 378], "permittivity_that_each_adds": [1.46, 0.62, 0.33, 0.01, 0.36, 0.58, 1.0], "other_optical_frequencies_cm-1": [91, 181, 248, 289, 302, 333, 382, 413, 493], "highest_polar_longitudinal_frequency_cm-1": 516}, "structure": {"cell": {"a": 5.189, "c": 4.392}, "sites": [["Zn", "1a", 0, 0, 0], ["Co", "2d", "1/3", "2/3", 0.5], ["F", "6k", 0.3304, 0, 0.2562]], "relaxed_in": "r²SCAN+U (U = 2.3 eV on Co)", "starting_structure": "a calculated one from the Alexandria database"}, "ground_state": {"method": "r²SCAN+U", "program": "dft", "energy_above_hull_meV_per_atom": 34, "magnetic_order": "antiferromagnetic"}, "notes_on_the_results": {"notes": ["Of the 4.35 that the ions add to the mean permittivity, 1.46 comes from the vibration at 135 cm⁻¹ (kinetic energy 62% F and 38% Zn), 1.00 from that at 378 cm⁻¹ (80% F and 18% Co) and 0.62 from that at 207 cm⁻¹ (74% Zn, 15% F and 11% Co). The polar vibrations' mean frequency, weighted by what each adds and taken over inverse squares, is 194 cm⁻¹.", "The lowest optical vibration's kinetic energy is 82% Co and 18% F, and the highest one's 100% F.", "The structure's symmetry forbids piezoelectricity.", "For comparison, the crystal was relaxed again and calculated wholly in PBEsol, with a U of 3.32 eV on Co. Its volume there is 0.1% smaller. Its gap on the k-mesh is then 3.14 eV. That gives a mean electronic permittivity of 2.76 and a static one of 7.37, with the lowest vibration at 97 cm⁻¹. That relaxation, and any run in PBEsol with phonons or Berry phases, count in this record's times, but not in its values."]}, "run_times": {"this_property": ["r²SCAN+U finite-difference Γ-point phonons with their ground state (18 atoms, 48 k-points, spin-polarised): 3.9 min on 16 vCPUs (Intel Xeon).", "r²SCAN+U single point with Berry-phase polarisation (18 atoms, 75 k-points, spin-polarised): 20 s on 4 vCPUs (Intel Xeon).", "r²SCAN+U single point with Berry-phase polarisation, 6 runs (18 atoms, 75 k-points, spin-polarised): 15 to 23 s each on 16 vCPUs, summing to 1.9 min.", "HSE06 single point (18 atoms, 18 k-points, spin-polarised): 50 s on 16 vCPUs (Intel Xeon).", "HSE06 DFPT permittivity and Born charges with their ground state (18 atoms, 18 k-points, further k-points of its own for the field's response, spin-polarised): 2.3 min on 16 vCPUs (Intel Xeon).", "PBEsol+U single point, 5 runs (18 atoms, spin-polarised): from 6 s (48 k-points, light settings) to 16 s (245 k-points) on 4 vCPUs (AMD EPYC), summing to 49 s.", "PBEsol+U search for the lowest filling of the orbitals, 2 runs (18 atoms, 18 k-points, spin-polarised, light settings): 6 to 21 s each on 4 vCPUs (AMD EPYC).", "PBEsol+U relaxation (18 atoms, 48 k-points, spin-polarised, 5 steps): 14 s on 4 vCPUs (AMD EPYC).", "PBEsol+U single point with band energies (18 atoms, 245 k-points, bands at 51 k-points, spin-polarised): 7 s on 16 vCPUs (AMD EPYC).", "PBEsol+U single point with band energies (18 atoms, 245 k-points, bands at 3 k-points, spin-polarised): 15 s on 4 vCPUs (AMD EPYC).", "PBEsol+U DFPT Γ-point phonons, permittivity and Born charges with their ground state (18 atoms, 48 k-points, spin-polarised): 5.5 min on 16 vCPUs (Intel Xeon).", "Together these used 4.0 vCPU-hours."]}}